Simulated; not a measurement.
{"film": "amorphous InGaZnO₄ of low density (4.75 g/cm³)", "defect": "one added H", "method": "Plane-wave PAW DFT in VASP 6.6.1, with the potentials In_d, Ga_d_GW, Zn, O and H, at 450 eV, in a periodic amorphous cell of about 72 metal atoms, made self-consistent at the one k-point (¼, ¼, ¼). Each run begins with a rough one in PBEsol, which in a charged cell gives a BRMIX warning, as it starts from neutral atoms. Every run is a single point at a structure that r²SCAN relaxed in our DFT code, in a cell that a learned potential had quenched. A defect's structure is a minimum from a search about one site. It needn't be the lowest there, nor its charge the stable one. The cell has one defect for about 100 O, and a uniform background cancels any charge. Its O are matched to the perfect film's by the least movement, which also names any vacant site, and a distance from the defect is from the nearest of that site and its H. r²SCAN and LAK are meta-GGAs, and HSE06 is a screened hybrid. A shift is a core electron's binding energy, as XPS sees it, less its element's mean in the perfect cell. An initial-state shift has no hole, and is that of the depth of r²SCAN's 1s level, for the metals too. A shift with the hole comes from the cost in total energy of taking an electron from one atom's O 1s, In 3d, Ga 2p or Zn 2p shell and out of the cell, while the valence electrons relax, without spin, and the atoms and the other core electrons are held. That cost less the 1s level's depth is set against its mean over eight O, or two atoms of that metal, drawn at random from the perfect cell, and the difference is added to the initial-state shift. A defect's cell is aligned with the perfect one on the levels of the half of the atoms that lie furthest from the defect. The atoms described are any hydroxyl's O, the nearest metal to any H on metal and, where electrons are trapped, the nearby metal or pair of metals whose spheres gain most s electrons in r²SCAN. Beside an H, those must also match the metals that hold the electrons in our DFT code. If that leaves no O or no metal, the most changed one is added, which is that within 4 Å whose 1s level the defect moves most, up or down. In, Ga and Zn count as bonded to O within 2.65, 2.35 and 2.5 Å, and to H within 2.45, 2.2 and 2.25, and H to O within 1.3.", "film's_making": "The film is modelled by 8 cubic, periodic and stoichiometric cells of 168 atoms, with no surface and no hydrogen of their own. A learned potential cooled each from a melt, at 10 K/ps from 1,900 to 700 K, in a swollen box that it then released, which left it less dense, with wider voids. r²SCAN relaxed the cells to zero pressure, though a cube keeps a shear stress of about 1 GPa, and aged them: it put a vacancy (neutral, and +2) or a proton at each O, or a hydride beside each metal atom, relaxed, undid that and relaxed again, and kept any form that was over 0.04 eV lower with no O–O or metal–metal bond. A wider search can still find lower ones. A sputtered or ALD film isn't made so, and its structure may differ.", "known_errors": "An initial-state shift can have the wrong sign beside a defect: in our first 450 or so defects, r²SCAN's hole added 0.4 to 1.0 eV at a hydroxyl, and took 0.3 to 1.0 eV from a metal with trapped electrons, 0.2 ± 0.1 from a hydride's metal and 0.1 ± 0.2 from an O beside a vacancy. Beside a charged defect that was alone, with no free carriers, the shifts would be roughly 0.2 eV higher for each positive charge and lower for each negative one, which can be 100% of them, and that isn't added. The few drawn atoms leave the zero of the shifts with a hole unsure by about 0.04 eV, or 8% of a shift of 0.5 eV. In five defects' cells, a cutoff of 600 eV or four k-points moved r²SCAN's shifts by at most 0.01 eV, or 2% of their mean size. Between gases, such shifts were within about 5% of those of PySCF with all electrons, though each metal had only two or three gases. No larger cell was tried, and no second code has repeated a film.", "lab_check": "Against hydroxyls' measured O 1s shifts in eight crystalline hydroxides and oxyhydroxides, r²SCAN's were 14% (0.16 eV) off on average, mostly too small, which passes our bar of 25%. LAK's and HSE06's were 12% off. In amorphous InGaZnO₄, ZnGa₂O₄ and ZnAl₂O₄, seven separations of O 1s from a metal's line, less the same in that metal's own oxide, were 92% (0.23 eV) off in r²SCAN, which misses that bar, though the sources themselves scatter by 0.1 to 0.3 eV. The shifts of metal–metal bonds in GaSe and InSe had the right sign and were 33% too small, but are too few for a test. No shift at a vacancy or a hydride was checked.", "series": "XPS shifts: added H atoms in amorphous InGaZnO₄ of low density (4.75 g/cm³)", "cell": {"name": "cell 2, site 135", "atoms_with_no_defect": "In24 Ga24 Zn24 O96", "side_Å": 13.91, "film's_density_g/cm³": 4.75}, "charge": "−1", "hydrogen_is": "H on metal", "atoms_within_4_Å_of_the_defect_or_described_below,_by_their_numbers_in_this_cell,_xyz_in_Å": "H 168: 0.00 0.00 0.00; Ga 38: -0.57 1.43 0.15; O 75: -2.45 1.28 -0.41; O 99: 0.59 2.64 -0.76; O 135: -0.72 2.17 1.84; O 130: -2.88 -1.50 1.02; Ga 47: -3.51 0.14 0.54; Ga 37: 2.43 2.61 -0.57; O 148: 2.67 2.18 1.21; O 96: 3.48 -1.15 -0.20; Zn 55: 1.21 2.89 2.35", "about_this_form": ["This form came from a search for H on metal, which usually isn't the lowest at this charge: in r²SCAN a hydroxyl beside a metal–metal bond is often lower."], "atoms": [{"line": "O 1s of atom 75", "is": "the most changed O within 4 Å", "neighbours_(and_how_many_O_each_metal_has)": "Ga at 1.83 Å (4 O), Zn at 1.90 Å (4 O), Ga at 1.96 Å (3 O)", "from_the_defect_Å": 2.8, "in_the_perfect_film": "Ga at 1.85 Å (4 O), Ga at 1.89 Å (4 O), Zn at 1.91 Å (3 O)", "moved_from_there_Å": 0.09, "initial-state_shift_in_r²SCAN_eV": 0.57, "of_which_the_change_from_the_perfect_film_eV": -0.68, "shift_with_the_hole_eV": {"r²SCAN": 0.7, "LAK": 0.69, "HSE06": 0.71}}, {"line": "Ga 2p of atom 38", "is": "the nearest metal to an H on metal", "neighbours": "O at 1.85, 1.91 and 1.96 Å; H at 1.54 Å; nearest metal Zn at 3.19 Å", "from_the_defect_Å": 1.54, "in_the_perfect_film": "O at 1.80, 1.86, 1.89 and 1.90 Å; nearest metal Ga at 2.79 Å", "moved_from_there_Å": 0.83, "initial-state_shift_in_r²SCAN_eV": -0.09, "of_which_the_change_from_the_perfect_film_eV": -0.48, "shift_with_the_hole_eV": {"r²SCAN": -0.1, "LAK": -0.1, "HSE06": -0.13}}], "other_atoms_within_4_Å": {"columns": "the atom (and its neighbours), its distance from the defect in Å, its initial-state shift in r²SCAN, and the change in that from the perfect film, in eV", "rows": ["O 99 (Ga3) 2.81 -0.01 -0.34", "O 135 (InGaZn2, was GaZn2) 2.93 -0.29 -0.27", "O 130 (In2Ga) 3.40 0.18 -0.08", "Ga 47 (4 O) 3.55 0.48 -0.18", "Ga 37 (4 O) 3.61 -0.61 -0.07", "O 148 (InGaZn) 3.65 -0.55 -0.07", "O 96 (InGaZn) 3.67 -0.32 -0.03", "Zn 55 (4 O) 3.91 -0.50 -0.04"]}, "initial-state_shifts_in_r²SCAN_of_the_cell's_96_O": {"mean_change_from_the_perfect_film_of_the_6_within_4_Å_eV": -0.24, "greatest_eV": {"here": 1.26, "at_the_same_sites_in_the_perfect_film": 1.26}, "number_over_+0.8_eV": {"here": 1, "at_the_same_sites_in_the_perfect_film": 3}}, "rough_addition_to_the_shifts_beside_the_defect_if_it_were_alone,_with_no_background_or_free_carriers,_as_a_point_charge_in_the_film's_calculated_static_permittivity_eV": -0.3, "mean_seconds_for_one_hole_on_16_vCPUs,_with_the_last_two_starting_from_r²SCAN's_orbitals": {"the start in PBEsol": 291, "r²SCAN": 460, "LAK": 502, "HSE06": 2232}, "run_times": ["r²SCAN ground state, with core levels and field gradients, in VASP, 2 runs (168 to 169 atoms): 542 to 717 s each on 16 vCPUs (Intel Xeon).", "single points with a core hole in r²SCAN, then LAK, then HSE06, in VASP, 2 runs (169 atoms): 3,204 to 3,769 s each on 16 vCPUs (Intel Xeon).", "LAK ground state, with core levels and field gradients, in VASP (169 atoms): 606 s on 16 vCPUs (Intel Xeon).", "HSE06 ground state, with core levels and field gradients, in VASP (169 atoms): 2,629 s on 16 vCPUs (AMD EPYC)."]}